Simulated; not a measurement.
{"formula": "YbP", "space_group": "Fm-3m", "property": "relaxed structure and ground state", "method": {"name": "vdW-DF2", "program": "VASP 6.6.1", "in_general": "The crystal is relaxed with density functional theory in VASP, a plane-wave PAW code, using vdW-DF2, a nonlocal van der Waals functional, with spin. DFT starts from a learned potential's guess (PET-MAD or PET-OMat) where that lies near the starting structure, and from the starting structure too where the guess goes far. A few collinear magnetic orders are tried wherever a moment survives, and the relaxation keeps the starting symmetry unless such an order lowers it. All this is at 0 K, for perfectly ordered crystals, without zero-point energy, spin–orbit coupling or a Hubbard U. VASP gives the energies, forces and stresses, and our own optimiser moves the atoms and the cell, with the stress corrected for the finite cutoff."}, "notes": ["Yb's 4f electrons are in the valence. Functionals often place such levels poorly, and we haven't tested vdW-DF2 on them."], "values": {"volume_Å3_per_atom": 24.11, "density_g_per_cm3": 7.03, "formation_energy_eV_per_atom": -1.216, "band_gap_eV": 0.0, "magnetic_order": "none"}, "structure": {"cell": {"a": 5.778}, "sites": [["Yb", "4a", 0, 0, 0], ["P", "4b", 0.5, 0.5, 0.5]], "relaxed_in": "vdW-DF2", "starting_structure": "a calculated one from the Materials Project", "before_relaxation": {"space_group": "Fm-3m", "cell": {"a": 5.8}, "sites": [["Yb", "4a", 0, 0, 0], ["P", "4b", 0.5, 0.5, 0.5]]}}, "notes_on_the_results": {"notes": ["Relaxed YbP: space group Fm-3m, 2 atoms in the primitive cell, 24.11 Å³ per atom, 7.03 g/cm³", "Neighbours: Yb has 6 P at 2.89 Å [YbP₆ octahedron]. P has 6 Yb at 2.89 Å.", "Formation energy: −1.216 eV per atom, from fcc Yb (space group Fm-3m) and black P (space group Cmce; measured enthalpies usually start from red P or else from white P, which lies higher).", "Magnetism: no moments. No lower state came from starting with parallel spins.", "Band gap (vdW-DF2): none, so it is a metal. The density of states at the Fermi level, averaged over about 0.1 eV, is 1.70 per eV per atom."]}, "run_times": {"this_calculation": ["VASP, vdW-DF2 single point, 3 runs (2 atoms, light settings): from 22 s (9×9×9 k-mesh) to 31 s (9×9×9 k-mesh, spin-polarised) on 16 vCPUs (Intel Xeon), summing to 79 s.", "The learned potential PET-OMat, finite-difference Hessian to precondition DFT's relaxation, 2 runs (2 atoms): 8 to 10 s each on 4 vCPUs (AMD EPYC).", "VASP, vdW-DF2 relaxation, 2 runs (2 atoms): 82 s (13×13×13 k-mesh, 3 steps) and 2.0 min (1,024 k-points, 5 steps) on 16 vCPUs (Intel Xeon).", "VASP, vdW-DF2 single point with band energies (2 atoms, 1,024 k-points, bands at 96 k-points): 27 s on 16 vCPUs (Intel Xeon).", "Together these used 84 vCPU-minutes."]}}